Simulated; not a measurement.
{"property": "capture of carriers at a defect's level", "host": "rock-salt MgO", "formula": "MgO", "space_group": "Fm-3m", "defect": "N on a site of O", "symbol": "N_O", "level": "(0/-1)", "series": ["Capture at the levels of N_O in rock-salt MgO", "Capture at the (0/-1) level of N_O in rock-salt MgO, alone and with a neighbouring defect", "Capture at the (0/-1) level of defects on a site of O in rock-salt MgO", "Capture at the (0/-1) level of N on an anion's site, in several hosts"], "method": "Every value is calculated by DFT, and not measured, in our plane-wave PAW DFT code. Each is under its method's name: the screened hybrid HSE06; DD-r²SCAN, which is r²SCAN with a share of 1/ε∞ = 0.333 of unscreened exact exchange; the middle-range hybrid HISS; or plain r²SCAN, whose gap is too narrow. The cell has 160 sites, on r²SCAN's lattice, with one mean-value k-point and smooth cutoffs centred on 510 eV (HSE06 and HISS) and 540 eV (DD-r²SCAN and r²SCAN). Each charge's start came from a search of many sites, shapes and spins in r²SCAN and HSE06, on an earlier build. HSE06 relaxed those starts. To find two states that a downhill path joins, one charge's structure is then given the other charge and relaxed. Each method relaxed both states at those spins, and followed each along the line through the minima, with closed shells kept unpolarised. Lower electronic states were searched for at both minima's structures, and not at the other points. The points take a looser SCF tolerance than the default, which moved a test's energy by under 0.2 meV. Where the carrier leaves its orbital on the defect, the difference of the two curves is extended as a straight line. Levels have Kumagai and Oba's correction (Phys. Rev. B 89, 195205), and count from that method's own band edges. The ions beyond the cell are added, as a second vibration that a point charge displaces, to the relaxation energies, Huang–Rhys factors, light, barriers and cross-sections. Cross-sections follow Alkauskas, Yan and Van de Walle (Phys. Rev. B 90, 075202), on each method's anharmonic curves. All take HSE06's electron–phonon coupling with the bands within 26 meV of the edge, uncorrected for the cell's charge, and a point charge's Sommerfeld factor at HSE06's harmonic mean mass. That analysis is by our own code. There is no spin–orbit coupling, dispersion term, vibrational entropy or narrowing of the gap by vibrations.", "lab_check": {"result": "This kind missed most of the marks that were set before it was compared with measurements. Only its levels passed. The figures are HSE06's, mostly for Si, Ge and GaN, and no gate oxide or silicon nitride was checked.", "levels": "Passed in HSE06 and DD-r²SCAN, and missed in the other two. 55 of 57 were found, and missed by 0.13 eV on average (10% of the gap), and by up to 0.67. DD-r²SCAN's missed by 0.13, HISS's by 0.18 and r²SCAN's by 0.28. Differences within a host missed by 0.14 eV, which is 90% of their mean size, though those over 0.2 eV had the right sign in 93% of pairs. The only three in oxides (Ga₂O₃ and ZnO) were all about 0.4 eV too shallow (34 to 71% of their depth). HSE06's gaps of GaN and AlN are 8% too narrow, and the other hybrids' 5 to 16% too wide. Oxides' gaps may be further off.", "relaxation_energies": "Missed. 20 were too large by 0.17 eV on average (53% of the measured mean), as an offset and not a factor, and the other hybrids' were larger still. In GaN about 0.07 eV of that comes from how the measured ones are defined. Changes within a host were good to 28%, and those over 0.1 eV had the right sign in 96% of pairs. Ten phonon energies were 37% too low, largely as they leave out the ions beyond the cell.", "light": "Missed. All 16 energies were too low, by 0.45 eV on average (17%; DD-r²SCAN's missed by 12% and HISS's by 11%) and by up to 1.3 in ZnO, though changes over 0.2 eV within a host all had the right sign. Ten widths in GaN were within 11% on average, but their order was unreliable.", "cross_sections": "Missed badly. 30 of 44 got a value. The 16 that release under three times their relaxation energy were off by a median factor of 10, and by up to 10⁵. The other 14 were off by a median factor of about 6,000, and by up to 10¹⁰ or more, nearly all too low, as were all 7 at attractive centres.", "barriers": "Missed. The cross-sections' own had a value for only 11, which missed by 0.02 eV on average, or as much as their size. Of the 16 classical barriers on the curves, 8 were under 0.1 eV, and the rest were 0.12 to 2.3 eV. So a high barrier or a small cross-section here doesn't show that the real capture is slow."}, "known_error": "A random sample, of 69 levels of 25 defects, was repeated in HSE06 in a cell about twice as large, at one k-point. In gaps over 2 eV the levels moved by 0.3% of the gap on average, the relaxation energies by 1.5% of their mean and the barriers by 5% of theirs. In narrower gaps those were 1.3%, 7% and 27%, the last mostly in a few cases. Cross-sections typically moved under twofold, but at worst by over 10⁵ (in Ge). By the later, fuller set of those repeats, about one in nine distances between the minima, and one in seven Huang–Rhys factors, moved by 10% or more. Searching 26 crossings in all coordinates changed their barriers by about 20% of their mean, and lowered 5 by over 0.1 eV. In a small cell, VASP's HSE06 repeated 172 sums of the two relaxation energies to 0.3% of their mean in the wider gaps, and to 0.5% in the narrower. In one more it ended in another electronic state, and was 55% higher. A barrier that rests on an extended curve is rough. Searching 61 defects again, with three times the random moves, found a lower state at 7 of their 183 stable charges (4%).", "definitions": "Q is the mass-weighted distance along the straight line from the higher charge's minimum (x = 0) to the lower's (x = 1). A charge's relaxation energy is its energy at the other's structure above its own minimum. Its phonon energy is from the cell's curvature along Q about that minimum, and its Huang–Rhys factor counts the phonons in its relaxation. A barrier on the curves is the least classical energy at which the two states meet, with the carrier at its band's edge. Tunnelling or a crossing off the line can make a real activation energy far lower, and a repulsive centre's field adds to it. Marcus's is (released − λ)²/4λ, for the mean relaxation energy λ, where the two are within twofold. A capture is inverted if it releases more than the final charge's relaxation energy. Light's energies are vertical ones, between the level and that band's edge. They're given where they lie in the gap and both charges keep the carrier on the defect, and don't show that it glows. A width is at half height, for a Gaussian. It takes one vibration along the line for all those in the cell, and so is narrower than they would give wherever soft and stiff ones both take part. A cross-section is for direct capture by many phonons alone, into one final structure, and is the coefficient over √(3kT/m), with the density-of-states mass. It leaves out capture through excited or hydrogen-like states, other vibrations, Auger capture and light, so a real one can be far larger. The carrier is taken to be in its band, though many oxides trap holes by themselves. A host's atom between the sites, with an empty site beside it, has sometimes just swung aside by about 1 Å, with its bonds whole. A small v is a vacancy.", "notes_with_values_in_HSE06_unless_they_name_another_method": ["Some of these results are doubtful; see the notes after them."], "band_gap_eV": {"HSE06": 6.54, "DD-r²SCAN": 8.62, "HISS": 7.81, "r²SCAN": 5.69}, "level_above_valence_band_eV": {"HSE06": 2.44, "DD-r²SCAN": 3.68, "HISS": 3.16, "r²SCAN": 1.77}, "distance_between_the_minima_u½Å": {"HSE06": 1.35, "DD-r²SCAN": 1.38, "HISS": 1.38, "r²SCAN": 1.3}, "longest_move_of_an_atom_Å": {"HSE06": 0.09, "DD-r²SCAN": 0.1, "HISS": 0.1, "r²SCAN": 0.09}, "part_of_each_relaxation_energy_from_ions_beyond_the_cell_eV": 0.42, "states": [{"charge": 0, "net_spin_μB": 1, "structure_in_HSE06": "One N lies on a 6-fold site of O, with 6 Mg at 2.13 to 2.14 Å.", "relaxation_is_a_rough_one_from_an_extended_curve_in": "HISS", "relaxation_energy_eV": {"HSE06": 1.26, "DD-r²SCAN": 1.37, "HISS": 1.38, "r²SCAN": 1.16}, "phonon_energy_meV": {"HSE06": 62, "DD-r²SCAN": 64, "HISS": 64, "r²SCAN": 62}, "Huang_Rhys_factor": {"HSE06": 18.0, "DD-r²SCAN": 20.0, "HISS": 20.0, "r²SCAN": 17.0}}, {"charge": -1, "net_spin_μB": 0, "structure_in_HSE06": "One N lies on a 6-fold site of O, with 6 Mg at 2.05 Å.", "relaxation_energy_eV": {"HSE06": 1.31, "DD-r²SCAN": 1.39, "HISS": 1.4, "r²SCAN": 1.25}, "phonon_energy_meV": {"HSE06": 65, "DD-r²SCAN": 66, "HISS": 67, "r²SCAN": 65}, "Huang_Rhys_factor": {"HSE06": 18.0, "DD-r²SCAN": 19.0, "HISS": 19.0, "r²SCAN": 17.0}}], "electron_capture": {"reaction": "N_O(0) + e⁻ → N_O(-1)", "centre": "neutral", "energy_released_eV": {"HSE06": 4.1, "DD-r²SCAN": 4.94, "HISS": 4.65, "r²SCAN": 3.93}, "Marcus's_barrier_eV": {"HSE06": 1.55, "DD-r²SCAN": 2.3, "HISS": 1.91, "r²SCAN": 1.53}, "emitted_light_eV": {"HSE06": 2.8, "DD-r²SCAN": 3.55, "HISS": 3.25, "r²SCAN": 2.68}, "its_width_at_0_K_eV": {"HSE06": 0.72, "DD-r²SCAN": 0.74, "HISS": 0.75, "r²SCAN": 0.71}, "absorbed_light_that_frees_the_carrier_eV": {"HSE06": 5.37, "DD-r²SCAN": 6.31, "r²SCAN": 5.09}, "doubts_on_the_cross_section": "In HSE06 the capture releases over three times its relaxation energy, where one vibration gives far too little, and other routes usually take over. The coupling along the line is very weak, as it is where symmetry forbids it, so other vibrations, or a band just past the edge, may carry the capture.", "direct_multiphonon_cross_section_at_300_K_cm²": {"HSE06": "under 1e-24", "DD-r²SCAN": "under 1e-24", "HISS": "under 1e-24", "r²SCAN": "under 1e-24"}, "in_HSE06": {"coupling_eV_per_u½Å": 0.0, "coupling_taken_at": "N_O(0)", "Sommerfeld_factor_at_300_K": 1.0}}, "hole_capture": {"reaction": "N_O(-1) + h⁺ → N_O(0)", "centre": "attractive", "energy_released_eV": {"HSE06": 2.44, "DD-r²SCAN": 3.68, "HISS": 3.16, "r²SCAN": 1.77}, "barrier_rests_on_an_extended_curve_in": "HSE06, DD-r²SCAN, HISS and r²SCAN", "barrier_on_the_curves_eV": {"r²SCAN": 0.07}, "Marcus's_barrier_eV": {"HSE06": 0.26, "DD-r²SCAN": 0.96, "HISS": 0.56, "r²SCAN": 0.06}, "emitted_light_eV": {"HSE06": 1.17, "DD-r²SCAN": 2.32, "r²SCAN": 0.6}, "absorbed_light_that_frees_the_carrier_eV": {"HSE06": 3.74, "DD-r²SCAN": 5.07, "HISS": 4.56, "r²SCAN": 3.02}, "doubts_on_the_cross_section": "An attractive centre often captures much faster through its hydrogen-like states.", "direct_multiphonon_cross_section_at_300_K_cm²": {"HSE06": 3.7e-16, "DD-r²SCAN": 4.1e-21, "HISS": 2.2e-18, "r²SCAN": 1.4e-14}, "its_range_among_the_hybrids_in_decades": 5.0, "in_HSE06": {"coupling_eV_per_u½Å": 0.03, "coupling_taken_at": "N_O(0)", "Sommerfeld_factor_at_300_K": 15.0, "coefficient_at_300_K_cm³_per_s": 2.9e-09, "cross_section_cm²": {"150 K": 4.8e-16, "450 K": 4.7e-16}, "its_activation_energy_near_300_K_eV": 0.01}}, "agreement_between_methods": {"the_level_lies": {"in the gap's lower half": "HSE06, DD-r²SCAN, HISS and r²SCAN"}, "the_lower_barrier_on_the_curves_is": {"the hole's": "HSE06, DD-r²SCAN, HISS and r²SCAN"}, "the_electron's_capture_is": {"inverted": "HSE06, DD-r²SCAN, HISS and r²SCAN"}, "the_hole's_capture_is": {"inverted": "HSE06, DD-r²SCAN, HISS and r²SCAN"}, "range_of_λ_among_the_hybrids_as_percent_of_its_mean": 8}, "atoms_in_HSE06": {"orbital_that_takes_the_carrier": "By Löwdin's projections at x = 0.5 and one k-point, which can make like atoms differ, it has 76% on N1 (mostly p), and 1% on the half of the atoms that is furthest from the defect.", "bonds_and_near_distances_that_change_most_Å_from_0_to_-1": ["Mg6–N1 2.137 → 2.052", "Mg4–N1 2.137 → 2.053", "Mg3–N1 2.137 → 2.053", "Mg5–N1 2.137 → 2.053", "Mg2–N1 2.135 → 2.052", "Mg1–N1 2.135 → 2.053"], "columns": "atom | place at x = 0, in Å from the defect's middle | move to x = 1, in Å | moments at x = 0 and 1, in μB | Bader charges likewise", "nearest_atoms": ["N1 | 0.00 0.00 0.00 | 0.00 0.00 0.00 | 0.70 0.00 | -1.75 -2.42", "Mg1 | 0.03 2.13 0.03 | -0.03 -0.08 -0.03 | 0.02 0.00 | 1.73 1.73", "Mg2 | -0.03 -2.13 -0.03 | 0.03 0.08 0.03 | 0.02 0.00 | 1.73 1.73", "Mg3 | -0.03 0.03 2.14 | 0.03 -0.03 -0.08 | 0.02 0.00 | 1.73 1.73", "Mg4 | 0.03 -0.03 -2.14 | -0.03 0.03 0.08 | 0.02 0.00 | 1.73 1.73", "Mg5 | 2.14 0.03 -0.03 | -0.08 -0.03 0.03 | 0.02 0.00 | 1.73 1.73", "Mg6 | -2.14 -0.03 0.03 | 0.08 0.03 -0.03 | 0.02 0.00 | 1.73 1.73"]}, "curves_in_HSE06": {"columns": "x | Q in u½Å | the cell's energy in eV above its own minimum, of N_O(0) | of N_O(-1). Brackets mark a point that the curve leaves out, as one charge's electrons are changing their state there or before it, and a dash one that wasn't obtained.", "points": ["-1.78 | -2.39 | 2.598 | 6.411", "-1.30 | -1.75 | 1.398 | 4.479", "-0.85 | -1.14 | 0.598 | 2.938", "-0.41 | -0.55 | 0.139 | 1.730", "0.00 | 0.00 | 0.000 | 0.886", "0.25 | 0.34 | 0.053 | 0.503", "0.50 | 0.67 | 0.211 | 0.225", "0.75 | 1.01 | 0.475 | 0.057", "1.00 | 1.35 | (0.842) | 0.000", "1.39 | 1.88 | (1.539) | 0.144", "1.80 | 2.42 | (2.501) | 0.606", "2.21 | 2.98 | – | 1.407", "2.63 | 3.55 | – | 2.608"]}, "host_crystal": {"primitive_cell_Å": ["2.1019 -2.1019 0.0000", "-2.1019 0.0000 -2.1019", "2.1019 2.1019 0.0000"], "supercell_matrix": [[1, 4, 5], [-1, -2, 3], [3, -2, -1]], "nearest_image_Å": 12.6, "means_over_directions_in_r²SCAN": {"optical_permittivity": 3.01, "static_permittivity": 9.8, "mean_longitudinal_optical_phonon_meV": 89}, "masses_of_one_band_and_valley_in_HSE06": {"electron": {"density_of_states": 0.36, "harmonic_mean": 0.36}, "hole": {"density_of_states": 2.3, "harmonic_mean": 0.86}}}, "notes_on_the_results": {"notes_with_values_in_HSE06_unless_they_name_another_method": ["In HSE06, DD-r²SCAN and r²SCAN the carrier changes its orbital on the defect between the minima. The curves keep to one orbital, so barriers beyond that change are less sure."]}, "run_times": ["HSE06 relaxation and search for lower electronic states in our DFT code, 3 runs (160 atoms): 16 to 28 s each on one H100.", "HSE06 in our DFT code: both charges' relaxations, the points of both curves, and the searches for lower electronic states (160 atoms): 259 s on one H100.", "HSE06 relaxation of the perfect supercell, and band edges in the primitive cell, in our DFT code (160 atoms): 14 s on one H200.", "HSE06 electron–phonon couplings with the band edges in our DFT code (160 atoms): 128 s on one H100.", "DD-r²SCAN in our DFT code: both charges' relaxations, the points of both curves, and the searches for lower electronic states (160 atoms): 331 s on one H100.", "DD-r²SCAN relaxation of the perfect supercell, and band edges in the primitive cell, in our DFT code (160 atoms): 20 s on one H200.", "HISS in our DFT code: both charges' relaxations, the points of both curves, and the searches for lower electronic states (160 atoms): 241 s on one H100.", "HISS relaxation of the perfect supercell, and band edges in the primitive cell, in our DFT code (160 atoms): 35 s on one H200.", "r²SCAN in our DFT code: both charges' relaxations, the points of both curves, and the searches for lower electronic states (160 atoms): 755 s on 32 vCPUs (Intel Xeon 6975P-C).", "r²SCAN relaxation of the perfect supercell, and band edges in the primitive cell, in our DFT code (160 atoms): 13 s on 32 vCPUs (AMD EPYC)."]}